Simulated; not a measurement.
{"step": "CHCCHCCCH* + O* → CHCCCHCC* + OH*", "face": "Ru(10-11)", "about": "Part of a network of reactions for the thermal atomic layer deposition of Ru on itself. The slab was cut from the crystal at rev-vdW-DF2's lattice (a = 2.711, c = 4.276 Å), and is 6.5 Å thick, with its lowest 50% of atoms held. In rev-vdW-DF2 its surface energy is 10% above that of the lowest face that was tried, (0001). In rev-vdW-DF2's tests of this slab with Cl, CO and an adatom, a finer k-mesh than the energies' moved an energy of adsorption by up to 0.02 eV (1.0%), a wider cell (where the site was the same) by 0.008 eV (0.4%), and more held layers by 0.09 eV (4.8%), where the percentages are of those energies' mean size.", "method": "Plane-wave PAW DFT in our DFT code. rev-vdW-DF2 made the structures and vibrations, from starts that learned potentials proposed, and r²SCAN+rVV10, optB88-vdW and RPBE are single points on those structures. optB88-vdW is close kin to rev-vdW-DF2, so their agreement shows little, and RPBE has no dispersion, so it binds large fragments too weakly. A star marks what is adsorbed. Each fragment is alone in its cell on a clean face, where a film that grows is crowded and rough. Energies are electronic, with no zero-point energy unless they say so. The slab is Ru56, with its lowest 28 atoms held, in a cell of 0.93 nm² by 22.5 Å, with a dipole correction. Its k-mesh is 2×2 shifted for structures and 3×3 for energies, which are extrapolated from a Gaussian smearing of 0.2 eV. Each energy had a search for lower electronic states. rev-vdW-DF2's also tested for a magnet, and the other methods have spin only where it found one. Wavenumbers are with the slab held still, so by the reduced mass the stretch of a bond to one of its atoms is too low, by up to about half where that atom is much the lighter. Reactants and products are each at their lowest found, and apart, from runs that aren't among those timed here. Atoms count as bonded within 1.22 times the sum of their covalent radii plus 0.1 Å, and hollows of different stacking aren't told apart.", "search": "The learned potential PET-MAD began 18 scans and 40 guesses with the bonds half made, and refined the lowest, which it also tried at 24 other places. Another learned potential climbed from 32 copies of the lowest tops. DFT tried 3 of the lowest paths, and a lower one may exist. Moves between sites and conformers are taken to be faster than the step. One calculator jumped between all these structures, which is the likely cause of any warning on its trajectory's energy.", "known_errors": ["Against 15 barriers of small molecules on Ru, Rh, Ir and NiAl, derived from measurements (three are those of functionals that match molecular beams, one of them RPBE), the mean absolute error was 0.41 eV (46% of the mean size) in rev-vdW-DF2, 0.50 (55%) in r²SCAN+rVV10, 0.35 (39%) in optB88-vdW and 0.16 (18%) in RPBE. On average rev-vdW-DF2 put the 7 from the gas 0.56 eV (77%) too low, the 5 splittings on the surface 0.29 eV (31%) too low and the 3 recombinations 0.28 eV (22%) too high. In rev-vdW-DF2, 29 differences between them of over 0.2 eV (0.87 on average) were 58% off, and 86% had the right sign. So rev-vdW-DF2 missed our pass mark (0.2 eV and 25%, with differences under 50% off and 85% right in sign). RPBE met it. Trends between faces are barely tested. No measured case had a halogen, a precursor or a large ligand, or was on Mo or a silicide.", "A random 162 steps were searched again on PET-MAD alone, about three times as hard and from another seed. In rev-vdW-DF2 its top was over 0.1 eV lower (about 14% of a typical barrier) in 24, and that much higher in 11. Only 10 of the lower ones were converged saddles that lead to the products, and those were at most 0.5 eV lower.", "As a test of the program alone, VASP made r²SCAN+rVV10 single points on the same structures for 1099 steps of smaller fragments without spin. Its barriers differed from our DFT code's by a mean 0.004 eV (0.6% of their mean size), and by at most 0.03."], "outcome": "The top is a saddle that was converged on DFT's forces, with a negative curvature along its mode. DFT relaxations from its two sides gave the structures before and after it. Those could stop at 0.05 eV/Å, so either may be a shelf and no true minimum.", "top_above_the_reactants_eV": {"rev-vdW-DF2": 1.61, "r²SCAN+rVV10": 1.67, "optB88-vdW": 1.6, "RPBE": 1.59, "range": "0.08 eV, 5% of their mean size (0.07 eV without RPBE)"}, "reaction_energy_eV": {"rev-vdW-DF2": 0.53, "r²SCAN+rVV10": 0.46, "optB88-vdW": 0.56, "RPBE": 0.53, "range": "0.10 eV, 19% of their mean size (0.10 eV without RPBE)", "signs": "agree"}, "rates": {"about": "By transition-state theory, at kT/h over the highest in free energy of the top and the two sides, with no tunnelling, diffusion or count of equivalent paths. Where two fragments meet, a constant is per site, and is to be multiplied by both coverages. The adsorbate's atoms vibrate harmonically on a rigid slab, with imaginary modes and those under 50 cm⁻¹ raised to that, which understates the entropy of what is loosely bound.", "°C": [200, 300, 400], "forward": {"rev-vdW-DF2_zero_point_change_to_the_top_eV": -0.13, "rev-vdW-DF2_prefactor_over_the_top_at_300_°C_per_s": "1.1e+13", "log10_rate_constant_per_s": {"rev-vdW-DF2": [-2.8, 0.0, 2.0], "r²SCAN+rVV10": [-3.4, -0.5, 1.6], "optB88-vdW": [-2.7, 0.1, 2.1], "RPBE": [-2.6, 0.2, 2.1], "range": [0.8, 0.7, 0.5], "range_without_RPBE": [0.7, 0.6, 0.5]}}, "backward": {"rev-vdW-DF2_zero_point_change_to_the_top_eV": -0.11, "rev-vdW-DF2_prefactor_over_the_top_at_300_°C_per_s": "3.0e+12", "log10_rate_constant_per_s": {"rev-vdW-DF2": [2.1, 3.9, 5.2], "r²SCAN+rVV10": [0.8, 2.8, 4.2], "optB88-vdW": [2.6, 4.3, 5.5], "RPBE": [2.4, 4.2, 5.4], "range": [1.8, 1.5, 1.3], "range_without_RPBE": [1.8, 1.5, 1.3]}}}, "in_rev-vdW-DF2": {"apart": {"CHCCHCCCH*": "C to 2 Ru (×5); C to 1 Ru", "O*": "O to 3 Ru", "CHCCCHCC*": "C to 4 Ru; C to 2 Ru (×4); C to 1 Ru", "OH*": "O to 3 Ru"}, "along_the_path": {"before": {"eV_against_the_top_on_the_structures_mesh": -1.03, "parting_C8–H9_Å": 1.1, "forming_H9–O10_Å": 2.97, "bonded": "C to 2 Ru (×5); C to 1 Ru; O to 2 Ru"}, "top": {"eV_against_the_top_on_the_structures_mesh": 0.0, "parting_C8–H9_Å": 1.38, "forming_H9–O10_Å": 1.28, "bonded": "C to 2 Ru (×5); C to 1 Ru; O to 2 Ru"}, "after": {"eV_against_the_top_on_the_structures_mesh": -0.82, "parting_C8–H9_Å": 3.24, "forming_H9–O10_Å": 0.98, "bonded": "C to 2 Ru (×4); C to 1 Ru; C to 4 Ru; O to 2 Ru"}}, "at_the_top": {"bonds_to_the_slab_Å": {"C1–Ru(s)": [2.09, 2.11], "C3–Ru(s)": [2.08, 2.22], "C4–Ru(s)": [2.1, 2.23], "C5–Ru(s)": [2.29], "C7–Ru(s)": [2.08, 2.2], "C8–Ru(s)": [2.0, 2.14], "O10–Ru(s)": [1.99, 2.01]}, "own_bonds_Å": {"C1–C3": 1.42, "C3–C4": 1.38, "C4–C5": 1.42, "C5–C7": 1.42, "C7–C8": 1.38, "C8–H9": 1.38}, "bader_charge_e": -1.83, "bader_charges_e": {"C1": -0.29, "C3": -0.24, "C4": -0.27, "C5": 0.02, "C7": -0.33, "C8": -0.41, "O10": -0.9}, "work_function_eV": {"clean": 5.2, "with_it": 4.79}, "d_band_centre_of_the_bonded_atoms_when_clean_eV": -1.38, "largest_move_of_a_slab_atom_Å": 0.15, "wavenumbers_cm-1": "1580i 185 226 259 302 326 330 353 381 408 418 446 473 510 525 571 607 628 790 819 926 1009 1109 1135 1233 1250 1502 1561 2975 3044", "structure_Å": "C1 0.00 0.00 1.49; H2 -0.47 0.06 2.49; C3 1.41 -0.05 1.31; C4 2.62 0.55 1.53; C5 3.83 0.75 2.24; H6 4.08 0.21 3.17; C7 4.74 1.60 1.56; C8 5.72 2.55 1.40; H9 5.74 3.89 1.69; O10 5.68 5.14 1.40; Ru(s) -0.66 1.42 0.08; Ru(s) -0.72 -1.35 0.07; Ru(s) 1.94 -1.30 -0.26; Ru(s) 1.98 1.39 -0.27; Ru(s) 4.26 0.00 0.12; Ru(s) 4.12 2.82 0.00; Ru(s) 6.90 2.71 -0.22; Ru(s) 6.85 5.47 -0.18; Ru(s) 4.18 5.48 0.11"}}, "run_times": ["a search for a fragment's poses with the learned potential PET-MAD (65 atoms): 451 s on 16 vCPUs (AMD EPYC).", "a search for a step's saddles with the learned potential PET-MAD (66 atoms): 905 s on 16 vCPUs (AMD EPYC).", "rev-vdW-DF2 search for a saddle and its ends in our DFT code, with the learned potential PET-MAD choosing the steps, 2 runs (66 atoms): 456 to 1,126 s each on 16 vCPUs (AMD EPYC, Intel Xeon).", "rev-vdW-DF2 relaxation of a slab in our DFT code (56 atoms): 27 s on 16 vCPUs (AMD EPYC).", "rev-vdW-DF2 single point on a slab in our DFT code, with a search for lower electronic states, 3 runs (56 to 66 atoms): 19 to 331 s each on 16 vCPUs (AMD EPYC, Intel Xeon).", "r²SCAN+rVV10 single point on a slab in our DFT code, with a search for lower electronic states, 2 runs (56 to 66 atoms): 134 to 143 s each on 16 vCPUs (AMD EPYC).", "optB88-vdW single point on a slab in our DFT code, with a search for lower electronic states, 2 runs (56 to 66 atoms): 45 to 55 s each on 16 vCPUs (AMD EPYC).", "RPBE single point on a slab in our DFT code, with a search for lower electronic states, 2 runs (56 to 66 atoms): 46 to 65 s each on 16 vCPUs (AMD EPYC, Intel Xeon).", "searches for saddles and their ends with a learned potential, and not DFT (66 atoms): 17 s on one shared H100.", "rev-vdW-DF2 force constants of an adsorbate by finite differences in our DFT code, 2 runs (66 atoms): 341 to 841 s each on 16 vCPUs (AMD EPYC, Intel Xeon)."]}